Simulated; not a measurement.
{"formula": "Mg2ZnSeS2", "space_group": "Cmc2_1", "property": "point defect", "of": {"defect": "Se vacancy"}, "method": {"name": "r²SCAN supercell at one k-point, searched from several starting structures in PBEsol, corrected for its size, and set against HSE06's band edges", "program": "VASP 6.6.1, with our DFT code for the band edges and the permittivity, and pydefect 0.10.1 for the correction", "known_error": "Seven anion vacancies' levels were 0.6 eV from measured ones on average; formation energies were 0.5 eV off for Schottky and Frenkel pairs, nearly all in halides, and a like calculation of neutral oxygen vacancies was 0.8 eV off."}, "notes": ["Charges from +2 to −2 were calculated, in a supercell of 48 atoms whose images lie 9.6 Å apart. There, at one mean-value k-point, away from Γ, VASP relaxed 13 defect structures with PBEsol, and then, with r²SCAN, the best at each charge that the defect held. A relaxation stops, often at its first step in the second functional, once it is predicted to gain under 4 meV more in the first or 8 meV in the second, and that gain is counted. One that runs out of steps may have up to 50 meV left. The size correction (after Kumagai and Oba) uses a static permittivity of 7.0 to 7.6 by axis.", "The remaining notes are on the crystal's structure and ground state.", "The gap in r²SCAN is typically 20 to 30% too narrow, by our tests."], "caution": "Some of these results are doubtful; see the notes after them.", "values": {"host_band_gap_eV": 3.81, "stable_charges": [2, 0, -1, -2], "transition_levels": [{"charges": "+2/0", "above_valence_band_eV": 2.04, "below_conduction_band_eV": 1.77}, {"charges": "0/-1", "above_valence_band_eV": 3.59, "below_conduction_band_eV": 0.22}, {"charges": "-1/-2", "above_valence_band_eV": 3.73, "below_conduction_band_eV": 0.08}], "formation_energy_with_fermi_level_at_valence_band_top_eV": {"+2": -1.61, "+1": 0.62, "0": 2.48, "-1": 6.07, "-2": 9.8}, "formation_energy_with_fermi_level_in_mid_gap_eV": 2.2, "growth_for_these_energies": {"favours_the_defect": "most", "chemical_potentials_from_elements_at_0_K_eV": {"Se": -1.7}, "in_equilibrium_with": ["the phases into which the crystal would decompose, in its place", "elemental Zn", "solid ZnSe from the Materials Project"]}, "opposite_growth": {"chemical_potentials_from_elements_at_0_K_eV": {"Se": 0.0}, "in_equilibrium_with": ["the phases into which the crystal would decompose, in its place", "elemental Se"], "adds_to_formation_energy_eV": 1.7}, "unpaired_electrons": {"+2": 0, "0": 0, "-1": 1, "-2": 0}, "capture_of_a_carrier": {"charge_before": 1, "captures": "electron", "zero_phonon_line_eV": 1.95, "relaxation_energy_eV": 1.18, "mean_phonon_energy_meV": 18, "huang_rhys_factor": 66.2, "classical_barrier_to_nonradiative_capture_eV": 0.13, "emission_peak_if_radiative_eV": 0.77, "emission_width_at_300_K_eV": 0.59}}, "structure": {"cell": {"a": 11.991, "b": 6.971, "c": 6.532}, "sites": [["Mg", "8b", 0.1706, 0.1625, 0], ["Zn", "4a", 0, 0.3251, 0.4845], ["Se", "4a", 0, 0.3421, 0.8607], ["S", "8b", 0.163, 0.1692, 0.3759]], "relaxed_in": "r²SCAN", "starting_structure": "a calculated one from the Alexandria database"}, "ground_state": {"method": "r²SCAN", "program": "our DFT code", "energy_above_hull_meV_per_atom": 36, "magnetic_order": "none"}, "notes_on_the_results": {"notes": ["Aligned by the mean electrostatic potential, HSE06's valence-band top lies 0.40 eV below r²SCAN's, and its conduction-band bottom 0.04 eV above r²SCAN's, whose gap is 3.37 eV with the supercell's settings. Unless it is said below, a deep level stays put while those edges move, so its depth changes by that edge's shift.", "The level (+2/0) takes more than one electron at once (negative U), and there the charge +1 lies 0.18 eV higher.", "At a charge of +2, its 2 nearest Zn (at first 2.46 Å away) move about 0.65 Å outwards, and its 2 nearest Mg (at first 2.57 Å away) move about 0.6 Å outwards. At a charge of 0, its 2 nearest Zn (at first 2.46 Å away) move about 0.6 Å inwards, and its 2 nearest Mg (at first 2.57 Å away) move about 0.1 Å inwards. At a charge of −1, with one unpaired electron and 57% of the atoms' spin on two Zn, its 2 nearest Zn (at first 2.46 Å away) move about 0.55 Å inwards, and its 2 nearest Mg (at first 2.57 Å away) move about 0.4 Å inwards. At a charge of −2, one Zn atom nearby moves 1.0 Å towards the site, and then has 2 S at 2.57 Å, 1 Mg at 2.77 Å and 1 Se at 3.09 Å, while one other Zn atom moves 1.0 Å.", "These energies put the crystal 36 meV per atom above its competing phases of other formulas, so it is taken as level with them, which narrows the chemical potentials' range or fixes them.", "At a charge of +1 the defect can capture an electron from the conduction-band bottom, which frees 1.95 eV. The atoms then move, by 11.9 amu^½ Å in mass-weighted distance, and give 1.18 eV to phonons, so the emission peaks at 0.77 eV. Of that relaxation, 0.16 eV is the correction for the cell's size, mostly for the ions' polarisation beyond it. The motion and its forces are only those within the cell. By the forces that set off that motion, the phonons' mean energy is 18 meV, and so the Huang–Rhys factor is 66. That makes the band 0.34 eV wide at half its height in the cold, and 0.59 eV at 300 K. The two states' parabolas cross 0.13 eV up, which is the classical barrier to capture without light. Any error in HSE06's gap passes into these energies. This capture is at the level (+1/0), 1.86 eV above the valence-band top and 1.95 eV below the conduction-band bottom. That isn't among the levels above, since the state at a charge of +1 misses being stable by 0.18 eV where it comes nearest. In that state, with one unpaired electron and 47% of the atoms' spin on two Mg, one Zn and one Se, its 2 nearest Zn (at first 2.46 Å away) move by 0.3 to 0.5 Å outwards, and its 2 nearest Mg (at first 2.57 Å away) move about 0.05 Å inwards. Stiff modes rule the phonons' mean energy, so the Huang–Rhys factor is a lower bound. In our tests in GaN, this method's emission peaks were 0.15 to 0.9 eV too low.", "That near the conduction-band bottom, and at so high a charge, (−1/−2) may not lie in the gap at all, given the error of the correction for the cell's size.", "With the Fermi level less than 0.80 eV above the valence-band top its energy is below zero, so it would form until it had pushed the Fermi level back.", "The charge −1 is stable by only 0.07 eV, which is within this method's error, so it may not be stable at all. Only the nearest neighbours are listed, so longer bonds may be left out. HSE06 often makes so wide a gap too narrow, by a few tenths of an eV or, in the widest, by over 2 eV, so levels may lie further from one edge or both than is given, and one just inside the true gap may be missed. The edges' error also passes into the formation energies of charged states, and of those with a shallow or localised carrier."]}, "run_times": {"this_property": ["Our DFT code, r²SCAN single point (12 atoms, 36 k-points): 14 s on 4 vCPUs (Intel Xeon Platinum 8259CL).", "Our DFT code, HSE06 single point (12 atoms, 3×3×3 k-mesh): 29 s on 16 vCPUs (AMD EPYC).", "Our DFT code, r²SCAN single point with band energies (12 atoms, 105 k-points, bands at 4 k-points): 11 s on 4 vCPUs (Intel Xeon 6975P-C).", "Our DFT code, r²SCAN DFPT Γ-point phonons, permittivity and Born charges with their ground state (12 atoms, 36 k-points, further k-points of its own for the field's response): 39 s on 16 vCPUs (AMD EPYC).", "pydefect, finite-size charge corrections, 15 runs: 2 to 3 s each on 4 vCPUs (AMD EPYC), summing to 31 s.", "Its runs, timed or not, include those on the perfect crystal, and any on an element, but not those behind its hull of competing phases."]}}